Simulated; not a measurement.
{"formula": "ZrRuGa5", "space_group": "P4/mmm", "property": "plasma frequency and Fermi velocity", "method": {"name": "r²SCAN", "program": "The DFT code and BoltzTraP2 26.3.1", "known_error": "In our tests on 28 metals, its plasma frequencies missed the measured ones by 13% in the median and were mostly too high, most of all in the magnets Fe and FeSn, at 1.7 and 2.6 times the measured."}, "notes": ["BoltzTraP2 interpolated the bands from 168 irreducible k-points. The sums over the Fermi surface are at 300 K, without spin–orbit coupling. The plasma frequency is Drude's, unscreened. All electrons are taken to have one mean free path λ, which isn't calculated. Correlations that make electrons heavier are left out."], "structure": {"cell": {"a": 4.183, "c": 6.746}, "sites": [["Zr", "1a", 0, 0, 0], ["Ru", "1b", 0, 0, 0.5], ["Ga", "1c", 0.5, 0.5, 0], ["Ga", "4i", 0, 0.5, 0.299]], "relaxed_in": "r²SCAN", "starting_structure": "a calculated one from the Alexandria database"}, "values": {"plasma_frequency_eV": 5.33, "rms_fermi_velocity_1e5_m_per_s": 7.42, "resistivity_times_mean_free_path_1e-16_ohm_m2": 13.5, "lowest_plasma_frequency_eV": 4.87, "highest_plasma_frequency_eV": 5.55, "resistivity_times_mean_free_path_along_best_axis_1e-16_ohm_m2": 12.2, "resistivity_times_mean_free_path_along_worst_axis_1e-16_ohm_m2": 17.0}, "ground_state": {"method": "r²SCAN", "program": "dft", "energy_above_hull_meV_per_atom": 32, "magnetic_order": "none"}, "notes_on_the_results": {"notes": ["The plasma frequency is 5.55 eV in the ab plane and 4.87 along c, with a root mean square of 5.33. On their own k-mesh, these sums have 0.33 states per eV and atom at the Fermi level.", "The resistivity times λ is 12.2 × 10⁻¹⁶ Ω m² in the ab plane and 17.0 along c, with a harmonic mean of 13.5."]}, "run_times": {"this_property": ["r²SCAN single point with band energies, 2 runs (7 atoms, 384 k-points): 12 s (bands at 75 k-points) and 15 s (bands at 168 k-points) on 4 vCPUs (AMD EPYC).", "r²SCAN single point with band energies (7 atoms, 384 k-points, bands at 320 k-points): 7 s on 16 vCPUs (AMD EPYC).", "BoltzTraP2, band interpolation and Boltzmann transport, 2 runs (7 atoms, 4 bands): 10 s (168 irreducible k-points) and 12 s (75 irreducible k-points) on 4 vCPUs (AMD EPYC).", "Together these used 5.1 vCPU-minutes."]}}